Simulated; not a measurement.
{"formula": "La2YSb3", "space_group": "C2/m", "property": "orbital make-up of the electronic states", "method": {"name": "r²SCAN+rVV10, with Löwdin's projections of the states", "program": "our DFT code", "known_error": "In our tests on 61 crystals, our DFT code and VASP agreed within 0.05 eV on a centre and 1 point on a share nine times in ten, but another choice of orbitals often changes a share by 10 to 60% of itself, and typically moves a centre by 0.1 eV, or by 0.3 for an early metal's d and 0.7 for a metal's p."}, "notes": ["Our DFT code projects the states on free atoms' orbitals, made orthogonal by Löwdin's method, and our own script averages over energy, so counts and shares are approximate.", "A shell's centre is the mean energy of the middle 80% of its filled states, over all its element's atoms, and its marks are the means around their 10% and 90% points. Its count includes its share of the bonds, so a formally empty shell has one too.", "Energies are from the Fermi level, and states are counted down to −12 eV, or −17 for La 5d, Y 4d, Sb 5s and Sb 5p. A shell may have gaps between its marks, so its centre is a mean and needn't be a level. Weight in a distant band can pull a mark far out, and the centre too.", "Densities of states are of both spins, and are converged to about 5%, except beside narrow peaks and in dips. Those at the Fermi level are averaged over about 0.1 eV, so beside a steep edge they take in its tail.", "The rest of the states lies in shells that aren't named, such as most elements' outer s, or in no orbital, as between the atoms. Most metals' empty p shells aren't projected on, so their neighbours' counts and shares take in part of that weight.", "The d shells of La and Y are wide enough to take in part of the neighbours' states, so their weight in the filled states and at the Fermi level can be too high.", "The f shell of La is empty in the free atom, so its count is mixed in from other states, and its weight in the filled states and at the Fermi level depends much on the projection.", "These states are calculated without spin–orbit coupling, which would split Sb 5p."], "values": {"filled_shells": {"La 5d": {"electrons_per_atom": 2.0, "centre_eV": null, "lower_mark_eV": null, "upper_mark_eV": -1.0}, "La 4f": {"electrons_per_atom": 0.2, "centre_eV": -1.26, "lower_mark_eV": -3.9, "upper_mark_eV": -0.5}, "Y 4d": {"electrons_per_atom": 1.9, "centre_eV": null, "lower_mark_eV": null, "upper_mark_eV": -1.0}, "Sb 5s": {"electrons_per_atom": 1.5, "centre_eV": -8.64, "lower_mark_eV": -9.0, "upper_mark_eV": -8.2}, "Sb 5p": {"electrons_per_atom": 3.8, "centre_eV": -1.82, "lower_mark_eV": -3.0, "upper_mark_eV": -0.9}}, "states_at_the_fermi_level_per_eV_per_atom": 0.091, "mean_states_per_eV_per_atom_in_ranges_from_the_fermi_level": {"−1.5 to 0 eV": 0.67, "−0.3 to 0 eV": 0.088, "0 to 0.3 eV": 0.095, "0 to 1.5 eV": 0.31}, "shares_at_the_fermi_level_percent": {"Sb 5p": 41, "La 5d": 34, "Y 4d": 14, "La 4f": 8, "the rest": 2}, "states_at_the_fermi_level_per_eV_per_atom_of_its_element": {"La 5d": 0.094, "La 4f": 0.023, "Y 4d": 0.077, "Sb 5s": 0.0, "Sb 5p": 0.074}}, "structure": {"cell": {"a": 7.862, "b": 13.616, "c": 7.857, "beta": 109.5}, "sites": [["La", "2a", 0, 0, 0], ["La", "2d", 0, 0.5, 0.5], ["La", "4g", 0, 0.3354, 0], ["Y", "4h", 0, 0.1675, 0.5], ["Sb", "4i", 0.239, 0, 0.7396], ["Sb", "8j", 0.2489, 0.1702, 0.2581]], "relaxed_in": "r²SCAN+rVV10", "starting_structure": "a calculated one from the Alexandria database"}, "ground_state": {"method": "r²SCAN+rVV10", "program": "our DFT code", "energy_above_hull_meV_per_atom": 11, "magnetic_order": "none"}, "notes_on_the_results": {"notes": ["Part of La 5d lies far down, among the s bands, which pull its lower mark down to −7.3 eV, and can pull its centre too, which comes out at −2.23 eV, so neither is given as a value.", "Part of Y 4d lies far down, among the s bands, which pull its lower mark down to −7.0 eV, and can pull its centre too, which comes out at −2.10 eV, so neither is given as a value.", "Within 1.5 eV of the Fermi level the density of states, per eV and atom and averaged over about 0.1 eV, is highest (1.91) at the lower end of that range. Within 1.5 eV of the Fermi level it is lowest (0.080) at −0.05 eV."]}, "run_times": {"this_property": ["Our DFT code, r²SCAN+rVV10 single point with density of states (12 atoms, 180 k-points, 900-point k-mesh for the density of states): 1.8 min on 16 vCPUs (Intel Xeon)."]}}